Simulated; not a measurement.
{"subject": "A step of wet etching: the Ge–Ge bond of GeH(GeH₃)(OH)–GeH₃, attacked in water by HF with H₃O⁺, with 3 further water molecules", "context": "The cluster is a free molecule that stands for one site of germanium, with no lattice to hold it. The etchant is met in acidified HF. Clusters and etchants are crossed systematically, so this needn't be a workable etch, and one step's rate isn't a film's etch rate.", "cluster_smiles": "[OH][GeH:1]([GeH3])[GeH3:2]", "etchant_smiles": "[FH:3].[OH3+]", "numbered_atoms": "1 is the centre, 2 leaves it, and 3 or an atom like it attacks. Protons on N, O, S and halogens are free to move, so the names are of the starting forms.", "total_charge": 1, "method": {"search": "A learned potential (OrbMol-v2), with a correction for the solvent that we fitted to DFT, searched at random for the complexes, intermediates and saddles, with protons passing directly or by way of the other molecules. It kept only paths on which the named etchant breaks the named bond, though a water may bind the centre too, and which leave the cluster's other bonds whole. So an attack by another of the molecules, on another bond or on a capping group may be faster. Most of that search ran on a quicker network that we taught to copy the potential, which then refined the lowest. All structures are closed shells, so no path by way of radicals, or of the solid's own electrons and holes, was searched.", "structures_and_vibrations": "B3LYP-D4 in PySCF, in a C-PCM continuum of water with SMD's radii (but at least 2 Å for metals), then converged the lowest candidates, followed each saddle downhill to both its ends by relaxations in short steps, and gave the vibrations, by differences of its forces. Its basis is def2-SVP on H to F, and def2-TZVP on heavier atoms without the main groups' f functions, with diffuse functions on N, chalcogens and halogens. Every structure, vibration and energy here is from DFT or beyond. ", "energies": "Final energies are single points by PySCF, in the def2-TZVPD basis with density fitting, in SMD's continuum of water at 25 °C, with SMD18's radii for Br and I and at least 2 Å for each metal. Elements past Kr have def2's scalar-relativistic core potentials, and there is no other relativity, no spin–orbit coupling and no counterpoise correction. The second continuum is C-PCM, with 1.2 times the van der Waals radii (1.32 Å for H, and at least 2.4 Å for metals) and no surface tensions. The values in a vacuum are on the same structures. There most ions with two or more negative charges don't bind their last electrons, which only the basis holds in. CCSD(T) is a composite estimate of its basis limit in a vacuum, with ωB97M-V's solvation energy added: Hartree–Fock in quadruple zeta, MP2's correlation extrapolated from triple and quadruple zeta (both by PySCF), and Psi4's DLPNO-CCSD(T) less its local MP2 in triple zeta, with its normal cut-offs, but for a tight one on pairs and looser ones on triples. The bases are jun-cc-pV(n+d)Z for H, B to F and Al to Cl, cc-pwCVnZ for the d block, and aug-cc-pwCVnZ less its highest diffuse shell for the heavier p block, with core potentials from Cu on. The d block's outer cores and the heavier p block's d shells are correlated, and other cores are frozen. On 14 small reactions of ours, the local approximation was 0.014 eV (0.6% of their mean size) from canonical CCSD(T) on average, and at most 0.04 eV (3%), and bound every complex a little too weakly.", "charges_and_bond_orders": "Charges, Wiberg's bond orders (both in intrinsic atomic orbitals) and frontier levels are ωB97M-V's in SMD. Atoms are numbered by their lines in that point's own structure, and angles are in degrees.", "free_energies": "A free energy adds to each method's energy the zero-point and thermal terms of a rigid rotor and harmonic oscillator, with Grimme's free-rotor entropy for soft modes, at 1 mol/L. Each state is the lowest arrangement that was found for it, with no symmetry number or entropy of conformers, so values are for one bond. Changes of conformer and of hydrogen bonds, the moves of protons away from an intermediate's centre or within the reactants' and products' complexes, and a metal's uptake of water are all taken to be fast.", "barriers_and_rates": "The barrier is the largest rise in free energy along the path, from the separate reactants, their complex, or any intermediate that is reached before that rise's top. B3LYP-D4, with estimated thermal terms, judges which minima off the path are so reached. But where such a minimum seemed deep enough to raise the barrier, and its way in lay within about 30 kJ/mol of that top, ωB97M-V at 25 °C settles it for all methods. Every method's barrier is along the path that is lowest by ωB97M-V, which needn't be its own lowest. Rates are Eyring's, with no tunnelling or recrossing. The continuum is that of pure water at 25 °C at every temperature, which is a rough stand-in for a hot or concentrated bath, and its own entropy is counted in the energy. Bringing molecules together costs a gas's entropy here, so a barrier from the separate reactants probably grows too fast with temperature, by roughly 15 kJ/mol in 100 K, and these rates give no reliable activation energy."}, "known_errors": "These calculations missed their check against measurements, in every method. On 31 measured rates of molecules in water, ωB97M-V's barriers are 13 kJ/mol (17%) off on average, which is over a hundredfold in rate. It orders 49 of 53 clearly different pairs of molecules' rates rightly, but its differences are about as far off as the measured ones are large. Against 19 etch rates of Si, Ge and their compounds, each taken as one site's barrier, it's 27 kJ/mol (30%) off, and orders only 16 of 21 clear pairs rightly, so it doesn't predict selectivities. Its 22 activation energies are 30 kJ/mol (51%) too low on average. No molecule tested an oxidation, fluoride's attack on Si, or any bond of Si or Ge but Si–O, and nothing tested HfO₂, ZrO₂, a low-k film or any III–V compound but AlN. For bonds of Ge, ωB97M-V rightly makes SiGe slower than Si in TMAH, but with a barrier 40 kJ/mol (46%) too high. That of Ge in H₂O₂ is 57 (83%) too high, which wrongly makes it slower than Si there, though it really etches far faster. In our own tests, three new searches in place of the one, with an earlier and less thorough way of following them up, moved 102 barriers by 4 kJ/mol (6%) on average, 13 of them by over 10, and by at most 26. Converging and vibrating the structures again in a triple-zeta basis on every atom moved 21 smaller cases' barriers by 1.2 kJ/mol (1.4%) on average, and by at most 4. The forces leave out the grid's response. Adding it, on a finer grid, moved 34 structures' free energies by 0.3 kJ/mol on average (0.4% of a typical barrier), and by at most 3.", "separate_reactants": {"about": "The zero of every level is the cluster alone at 1 mol/L, and the etchant together with its waters at 1 mol/L, each in the continuum. That leaves out the coming together of HF and H₃O⁺ from a dilute bath, whose free energy is +21 kJ/mol by ωB97M-V at 1 mol/L, from three waters round each.", "cluster": {"centre": "Ge2", "centre's_charge": 0.59, "centre's_neighbours": [{"atoms": "Ge2–Ge4", "group": "GeH₃, which leaves", "length_ang": 2.443, "bond_order": 0.96, "charge": 0.25}, {"atoms": "Ge2–O1", "group": "OH", "length_ang": 1.845, "bond_order": 0.73, "charge": -0.89, "hydrogen_bonds_accepted": 0, "angle_from_the_leaving_atom": 108}, {"atoms": "Ge2–Ge3", "group": "GeH₃", "length_ang": 2.444, "bond_order": 0.96, "charge": 0.25, "angle_from_the_leaving_atom": 114}, {"atoms": "Ge2–H6", "group": "H", "length_ang": 1.544, "bond_order": 0.95, "charge": -0.09, "angle_from_the_leaving_atom": 112}], "highest_filled_eV": -9.004, "lowest_empty_eV": 1.026}, "etchant_with_its_waters": {"molecules": "HF + H₃O⁺ + 3 H₂O", "highest_filled_eV": -12.274, "imaginary_modes_counted_as_real_per_cm": ["30i"]}}, "mechanism": "associative: the centre takes a new group, and the bond breaks afterwards", "lowest_path_found": [{"point": "the reactants' complex", "molecules": "Ge₃H₈O + HF + H₃O⁺ + 3 H₂O", "free_energy_at_25_C_kJ_per_mol": {"ωB97M-V": 7.4, "PBE0-D3(BJ)": 3.5, "r²SCAN-D4": 9.8, "LC-ωPBE-D3(BJ)": 5.9, "ωB97M-V in C-PCM": 20.3}, "energy_without_thermal_terms_by_ωB97M-V_kJ_per_mol": -54.6, "centre": "Ge2", "centre's_charge": 0.54, "centre's_neighbours": [{"atoms": "Ge2–Ge4", "group": "GeH₃, which leaves", "length_ang": 2.438, "bond_order": 0.98, "charge": 0.28}, {"atoms": "Ge2–O1", "group": "OH", "length_ang": 1.886, "bond_order": 0.65, "charge": -0.77, "hydrogen_bonds_accepted": 2, "angle_from_the_leaving_atom": 103}, {"atoms": "Ge2–Ge3", "group": "GeH₃", "length_ang": 2.44, "bond_order": 0.97, "charge": 0.29, "angle_from_the_leaving_atom": 118}, {"atoms": "Ge2–H11", "group": "H", "length_ang": 1.546, "bond_order": 0.94, "charge": -0.08, "angle_from_the_leaving_atom": 112}], "imaginary_modes_counted_as_real_per_cm": ["60i"]}, {"point": "saddle 1", "what": "Between the two ends of its descents, Ge2–F5 forms and H18 moves from F5 to O7.", "unstable_mode_per_cm": "144i", "that_mode_mostly_changes": ["F5–H18", "O7–H18", "Ge2–F5"], "free_energy_at_25_C_kJ_per_mol": {"ωB97M-V": 7.9, "PBE0-D3(BJ)": 16.3, "r²SCAN-D4": 18.4, "LC-ωPBE-D3(BJ)": 11.0, "ωB97M-V in C-PCM": 22.6}, "energy_without_thermal_terms_by_ωB97M-V_kJ_per_mol": -47.7, "centre": "Ge2", "centre's_charge": 0.53, "centre's_neighbours": [{"atoms": "Ge2–Ge4", "group": "GeH₃, which leaves", "length_ang": 2.441, "bond_order": 0.97, "charge": 0.3}, {"atoms": "Ge2–O1", "group": "OH₂", "length_ang": 2.071, "bond_order": 0.42, "charge": -0.7, "hydrogen_bonds_accepted": 0, "angle_from_the_leaving_atom": 93}, {"atoms": "Ge2–Ge3", "group": "GeH₃", "length_ang": 2.44, "bond_order": 0.97, "charge": 0.29, "angle_from_the_leaving_atom": 122}, {"atoms": "Ge2–F5", "group": "F", "length_ang": 2.274, "bond_order": 0.21, "charge": -0.58, "hydrogen_bonds_accepted": 1, "angle_from_the_leaving_atom": 89}, {"atoms": "Ge2–H11", "group": "H", "length_ang": 1.534, "bond_order": 0.95, "charge": -0.06, "angle_from_the_leaving_atom": 119}], "other_changing_bonds": [{"atoms": "F5–H18", "length_ang": 1.163, "bond_order": 0.39}, {"atoms": "O7–H18", "length_ang": 1.184, "bond_order": 0.44}]}, {"point": "intermediate 1", "what": "an adduct", "molecules": "Ge₃H₉OF + H₃O⁺ + 3 H₂O", "free_energy_at_25_C_kJ_per_mol": {"ωB97M-V": 3.7, "PBE0-D3(BJ)": 13.4, "r²SCAN-D4": 12.2, "LC-ωPBE-D3(BJ)": 9.1, "ωB97M-V in C-PCM": 10.5}, "energy_without_thermal_terms_by_ωB97M-V_kJ_per_mol": -62.6, "centre": "Ge2", "centre's_charge": 0.58, "centre's_neighbours": [{"atoms": "Ge2–Ge4", "group": "GeH₃, which leaves", "length_ang": 2.441, "bond_order": 0.97, "charge": 0.27}, {"atoms": "Ge2–O1", "group": "OH₂", "length_ang": 2.494, "bond_order": 0.18, "charge": -0.75, "hydrogen_bonds_accepted": 0, "angle_from_the_leaving_atom": 84}, {"atoms": "Ge2–Ge3", "group": "GeH₃", "length_ang": 2.441, "bond_order": 0.97, "charge": 0.28, "angle_from_the_leaving_atom": 126}, {"atoms": "Ge2–F5", "group": "F", "length_ang": 1.916, "bond_order": 0.45, "charge": -0.62, "hydrogen_bonds_accepted": 1, "angle_from_the_leaving_atom": 98}, {"atoms": "Ge2–H11", "group": "H", "length_ang": 1.54, "bond_order": 0.94, "charge": -0.08, "angle_from_the_leaving_atom": 115}]}, {"point": "saddle 2", "what": "Between the two ends of its descents, Ge2–Ge4 breaks.", "unstable_mode_per_cm": "52i", "that_mode_mostly_changes": ["Ge2–Ge4"], "free_energy_at_25_C_kJ_per_mol": {"ωB97M-V": 139.3, "PBE0-D3(BJ)": 144.3, "r²SCAN-D4": 143.5, "LC-ωPBE-D3(BJ)": 156.1, "ωB97M-V in C-PCM": 169.4}, "energy_without_thermal_terms_by_ωB97M-V_kJ_per_mol": 78.2, "centre": "Ge2", "centre's_charge": 1.01, "centre's_neighbours": [{"atoms": "Ge2–Ge4", "group": "GeH₃, which leaves", "length_ang": 3.248, "bond_order": 0.19, "charge": -0.29}, {"atoms": "Ge2–O1", "group": "OH₂", "length_ang": 1.9, "bond_order": 0.59, "charge": -0.67, "hydrogen_bonds_accepted": 0, "angle_from_the_leaving_atom": 90}, {"atoms": "Ge2–Ge3", "group": "GeH₃", "length_ang": 2.443, "bond_order": 0.94, "charge": 0.33, "angle_from_the_leaving_atom": 90}, {"atoms": "Ge2–F5", "group": "F", "length_ang": 1.828, "bond_order": 0.56, "charge": -0.62, "hydrogen_bonds_accepted": 0, "angle_from_the_leaving_atom": 166}, {"atoms": "Ge2–H11", "group": "H", "length_ang": 1.528, "bond_order": 0.92, "charge": -0.05, "angle_from_the_leaving_atom": 67}]}, {"point": "intermediate 2", "what": "an intermediate with the bond broken and a new group on the centre", "molecules": "Ge₂H₆OF⁺ + GeH₃⁻ + H₃O⁺ + 3 H₂O", "free_energy_at_25_C_kJ_per_mol": {"ωB97M-V": 139.0, "PBE0-D3(BJ)": 140.3, "r²SCAN-D4": 137.1, "LC-ωPBE-D3(BJ)": 157.7, "ωB97M-V in C-PCM": 158.7}, "energy_without_thermal_terms_by_ωB97M-V_kJ_per_mol": 84.3, "centre": "Ge2", "centre's_charge": 1.07, "centre's_neighbours": [{"atoms": "Ge2–Ge4", "group": "GeH₃, which leaves", "length_ang": 4.177, "bond_order": 0, "charge": -0.24}, {"atoms": "Ge2–O1", "group": "OH₂", "length_ang": 1.864, "bond_order": 0.65, "charge": -0.69, "hydrogen_bonds_accepted": 0, "angle_from_the_leaving_atom": 45}, {"atoms": "Ge2–Ge3", "group": "GeH₃", "length_ang": 2.443, "bond_order": 0.94, "charge": 0.34, "angle_from_the_leaving_atom": 72}, {"atoms": "Ge2–F5", "group": "F", "length_ang": 1.825, "bond_order": 0.56, "charge": -0.56, "hydrogen_bonds_accepted": 1, "angle_from_the_leaving_atom": 87}, {"atoms": "Ge2–H11", "group": "H", "length_ang": 1.53, "bond_order": 0.93, "charge": -0.05, "angle_from_the_leaving_atom": 148}]}, {"point": "saddle 3", "what": "Between the two ends of its descents, H10 moves from O1 to Ge4.", "unstable_mode_per_cm": "177i", "that_mode_mostly_changes": ["Ge4–H10", "O1–H10"], "free_energy_at_25_C_kJ_per_mol": {"ωB97M-V": 137.4, "PBE0-D3(BJ)": 138.3, "r²SCAN-D4": 134.3, "LC-ωPBE-D3(BJ)": 154.8, "ωB97M-V in C-PCM": 156.0}, "energy_without_thermal_terms_by_ωB97M-V_kJ_per_mol": 84.7, "note": "By ωB97M-V, with the thermal terms, it lies under a neighbouring minimum, and so is no barrier from that side.", "centre": "Ge2", "centre's_charge": 1.07, "centre's_neighbours": [{"atoms": "Ge2–Ge4", "group": "GeH₃, which leaves", "length_ang": 4.164, "bond_order": 0, "charge": -0.2}, {"atoms": "Ge2–O1", "group": "OH₂", "length_ang": 1.857, "bond_order": 0.66, "charge": -0.7, "hydrogen_bonds_accepted": 0, "angle_from_the_leaving_atom": 44}, {"atoms": "Ge2–Ge3", "group": "GeH₃", "length_ang": 2.442, "bond_order": 0.94, "charge": 0.34, "angle_from_the_leaving_atom": 73}, {"atoms": "Ge2–F5", "group": "F", "length_ang": 1.827, "bond_order": 0.56, "charge": -0.56, "hydrogen_bonds_accepted": 1, "angle_from_the_leaving_atom": 87}, {"atoms": "Ge2–H11", "group": "H", "length_ang": 1.53, "bond_order": 0.93, "charge": -0.05, "angle_from_the_leaving_atom": 148}], "other_changing_bonds": [{"atoms": "O1–H10", "length_ang": 1.109, "bond_order": 0.53}, {"atoms": "Ge4–H10", "length_ang": 2.005, "bond_order": 0.36}]}, {"point": "the products' complex", "molecules": "Ge₂H₅OF + GeH₄ + H₃O⁺ + 3 H₂O", "free_energy_at_25_C_kJ_per_mol": {"ωB97M-V": -10.0, "PBE0-D3(BJ)": 7.3, "r²SCAN-D4": -0.2, "LC-ωPBE-D3(BJ)": -2.5, "ωB97M-V in C-PCM": 2.2}, "energy_without_thermal_terms_by_ωB97M-V_kJ_per_mol": -68.8, "centre": "Ge2", "centre's_charge": 1.09, "centre's_neighbours": [{"atoms": "Ge2–Ge4", "group": "GeH₄, which leaves", "length_ang": 4.398, "bond_order": 0, "charge": 0.38}, {"atoms": "Ge2–O1", "group": "OH", "length_ang": 1.811, "bond_order": 0.76, "charge": -0.82, "hydrogen_bonds_accepted": 1}, {"atoms": "Ge2–Ge3", "group": "GeH₃", "length_ang": 2.442, "bond_order": 0.94, "charge": 0.3}, {"atoms": "Ge2–F5", "group": "F", "length_ang": 1.823, "bond_order": 0.56, "charge": -0.58, "hydrogen_bonds_accepted": 1}, {"atoms": "Ge2–H11", "group": "H", "length_ang": 1.534, "bond_order": 0.92, "charge": -0.08}]}], "barrier": {"at_25_C_kJ_per_mol": {"ωB97M-V": 139.3, "PBE0-D3(BJ)": 144.3, "r²SCAN-D4": 143.5, "LC-ωPBE-D3(BJ)": 157.7, "ωB97M-V in C-PCM": 169.4}, "range_over_the_methods_kJ_per_mol": 30.1, "that_range_as_percent_of_ωB97M-V's_barrier": 22, "by_ωB97M-V_it_runs": "from the separate reactants to saddle 2", "its_parts_by_ωB97M-V_kJ_per_mol": {"energy_in_a_vacuum": 105.9, "the_continuum": -27.7, "zero_point_energy": 7.3, "thermal_enthalpy": 2.1, "minus_T_times_entropy": 51.8}, "the_same_rise_by_the_structures'_B3LYP-D4_kJ_per_mol": 149.8}, "rates": [{"celsius": 25, "barrier_by_ωB97M-V_kJ_per_mol": 139.3, "log10_of_the_rate_per_second_with_1_mol_per_L_of_etchant_with_its_parts_together": {"ωB97M-V": -11.6, "PBE0-D3(BJ)": -12.5, "r²SCAN-D4": -12.3, "LC-ωPBE-D3(BJ)": -14.8, "ωB97M-V in C-PCM": -16.9}}, {"celsius": 80, "barrier_by_ωB97M-V_kJ_per_mol": 149.2, "log10_of_the_rate_per_second_with_1_mol_per_L_of_etchant_with_its_parts_together": {"ωB97M-V": -9.2, "PBE0-D3(BJ)": -9.9, "r²SCAN-D4": -9.8, "LC-ωPBE-D3(BJ)": -11.9, "ωB97M-V in C-PCM": -13.7}}], "another_path": {"mechanism": "direct: no adduct of the new group was found to lie on the path", "points": ["the reactants' complex", {"point": "saddle 4", "what": "Between the two ends of its descents, Ge2–F5 forms, Ge2–Ge4 breaks, H21 moves from O6 to O9, H23 moves from F5 to O7 and H24 moves from O7 to O6.", "unstable_mode_per_cm": "24i", "that_mode_mostly_changes": ["Ge2–Ge4"], "free_energy_at_25_C_kJ_per_mol": {"ωB97M-V": 151.0, "PBE0-D3(BJ)": 155.2, "r²SCAN-D4": 153.3, "LC-ωPBE-D3(BJ)": 169.4, "ωB97M-V in C-PCM": 166.7}, "energy_without_thermal_terms_by_ωB97M-V_kJ_per_mol": 89.2, "centre": "Ge2", "centre's_charge": 1.05, "centre's_neighbours": [{"atoms": "Ge2–Ge4", "group": "GeH₃, which leaves", "length_ang": 3.49, "bond_order": 0.11, "charge": -0.35}, {"atoms": "Ge2–O1", "group": "OH₂", "length_ang": 1.916, "bond_order": 0.56, "charge": -0.68, "hydrogen_bonds_accepted": 0, "angle_from_the_leaving_atom": 94}, {"atoms": "Ge2–Ge3", "group": "GeH₃", "length_ang": 2.447, "bond_order": 0.93, "charge": 0.33, "angle_from_the_leaving_atom": 82}, {"atoms": "Ge2–F5", "group": "F", "length_ang": 1.806, "bond_order": 0.6, "charge": -0.6, "hydrogen_bonds_accepted": 0, "angle_from_the_leaving_atom": 168}, {"atoms": "Ge2–H11", "group": "H", "length_ang": 1.528, "bond_order": 0.92, "charge": -0.05, "angle_from_the_leaving_atom": 66}], "other_changing_bonds": [{"atoms": "F5–H23", "length_ang": 3.104, "bond_order": 0}, {"atoms": "O6–H21", "length_ang": 1.41, "bond_order": 0.26}, {"atoms": "O9–H21", "length_ang": 1.072, "bond_order": 0.57}]}, "intermediate 2", "saddle 3", "the products' complex"], "barrier_at_25_C_kJ_per_mol": {"ωB97M-V": 151.0, "PBE0-D3(BJ)": 155.2, "r²SCAN-D4": 153.3, "LC-ωPBE-D3(BJ)": 169.4, "ωB97M-V in C-PCM": 166.7}}, "net_reaction": {"about": "That bond's reaction with the neutral reagent, between separate molecules in the continuum with no explicit water, each at 1 mol/L but for water, which is pure. Against eight measured equilibria, ωB97M-V's net reactions are 28 kJ/mol (109%) too favourable for the four in which HF replaces a borate's OH, and 6 (47%) off on average for the rest. Against the NBS tables (Wagman et al., J. Phys. Chem. Ref. Data 11, Suppl. 2, 1982), ωB97M-V in SMD hydrates a lone HF 14 kJ/mol (43%) too weakly, and a water 4 kJ/mol (16%) too strongly, which by itself makes the side with HF too high.", "smiles": "F + [OH][GeH]([GeH3])[GeH3] >> [GeH4] + [OH][GeH]([F])[GeH3]", "free_energy_at_25_C_kJ_per_mol": {"ωB97M-V": -50.6, "PBE0-D3(BJ)": -35.5, "r²SCAN-D4": -49.3, "LC-ωPBE-D3(BJ)": -45.6, "CCSD(T)": -39.9, "ωB97M-V in C-PCM": -47.0}, "energy_without_thermal_terms_by_ωB97M-V_kJ_per_mol": -41.5}, "other_saddles_or_held_points": {"about": "These are the structures' own B3LYP-D4 energies, with no thermal terms, above the reactants' complex. None is on the paths above.", "list": [{"between": ["the products' complex", "intermediate 1"], "is_a_saddle": true, "energy_kJ_per_mol": 152.8, "changing_bonds_ang": ["Ge–Ge 3.18", "Ge–H 2.23", "O–H 1.03", "O–H 1.08", "O–H 1.38"]}]}, "starts_in_the_search": 8718, "doubts": ["Some of these results are doubtful; see the notes after them."], "series": ["Ge(GeH₃)–GeH₃, with H or OH on the centre, in which what changes is the number of OH groups on the centre", "GeH(GeH₃)(OH)–GeH₃ with each etchant"], "structures_ang": {"the separate cluster": ["O 2.057 -0.289 0.924", "Ge 0.764 0.193 -0.300", "Ge -0.419 -1.825 -1.007", "Ge -0.672 1.883 0.724", "H 1.656 -0.690 1.712", "H 1.636 0.779 -1.431", "H -1.472 -1.474 -2.078", "H 0.562 -2.861 -1.594", "H -1.140 -2.458 0.201", "H -1.389 1.284 1.951", "H 0.155 3.101 1.184", "H -1.737 2.357 -0.285"], "the reactants' complex": ["O 1.102 0.658 -0.863", "Ge 1.643 0.202 0.886", "Ge 1.706 2.280 2.163", "Ge 0.025 -1.506 1.525", "F -0.485 -2.665 -2.845", "O -1.431 0.964 -1.130", "O -2.405 -1.377 -1.438", "O 1.523 -1.371 -2.584", "O -2.274 1.902 1.128", "H 1.574 1.436 -1.203", "H 3.057 -0.382 0.669", "H 2.508 3.342 1.387", "H 0.282 2.812 2.412", "H 2.381 2.017 3.522", "H 0.488 -2.140 2.850", "H -0.045 -2.590 0.435", "H -1.368 -0.881 1.720", "H 0.383 -2.122 -2.721", "H -0.414 0.863 -1.043", "H -1.828 0.017 -1.247", "H -1.770 1.336 -0.242", "H -1.743 -1.904 -1.942", "H -2.465 -1.808 -0.571", "H 1.378 -0.616 -1.949", "H 2.236 -1.905 -2.199", "H -2.542 1.147 1.679", "H -1.518 2.291 1.601"], "saddle 1": ["O -1.279 -1.783 0.677", "Ge -0.967 -0.240 -0.668", "Ge 1.355 -0.828 -1.133", "Ge -1.569 1.477 0.959", "F -0.835 1.364 -2.274", "O 2.111 2.512 0.301", "O 0.689 3.089 -1.814", "O -0.664 -4.122 -0.415", "O 0.220 -1.362 2.831", "H -0.728 -1.681 1.507", "H -2.059 -0.794 -1.591", "H 2.139 -0.809 0.192", "H 1.415 -2.251 -1.726", "H 1.992 0.163 -2.121", "H -0.416 1.622 1.974", "H -1.804 2.827 0.262", "H -2.841 1.045 1.713", "H -0.089 2.226 -2.043", "H 1.559 2.151 1.014", "H -1.063 -2.681 0.284", "H 2.749 1.808 0.103", "H 1.225 2.858 -0.986", "H 0.207 3.909 -1.616", "H -1.419 -4.547 -0.853", "H -0.032 -3.939 -1.130", "H -0.204 -1.618 3.666", "H 0.307 -0.396 2.886"], "intermediate 1": ["O 0.942 2.397 1.356", "Ge -0.733 1.731 -0.369", "Ge -1.818 0.559 1.477", "Ge 1.216 0.957 -1.617", "F -2.062 1.300 -1.679", "O -0.092 -2.463 -1.289", "O 2.076 -0.049 1.981", "O 0.544 -2.178 1.119", "O -2.191 -1.320 -2.030", "H 1.625 2.973 0.979", "H -0.961 3.253 -0.407", "H -3.025 1.399 1.944", "H -0.865 0.349 2.665", "H -2.332 -0.807 0.986", "H 2.155 2.152 -1.872", "H 0.760 0.374 -2.970", "H 1.989 -0.123 -0.843", "H -2.168 -0.333 -1.944", "H 0.161 -2.277 -0.285", "H 1.412 1.570 1.617", "H 0.650 -2.169 -1.847", "H 2.951 -0.125 1.566", "H 2.243 -0.151 2.932", "H 1.067 -1.386 1.399", "H -0.241 -2.189 1.690", "H -0.959 -1.940 -1.590", "H -2.344 -1.502 -2.970"], "saddle 2": ["O 0.087 2.042 -0.521", "Ge -1.573 1.355 0.099", "Ge -1.386 0.004 2.126", "Ge -1.133 -1.302 -1.717", "F -2.074 2.972 0.789", "O 2.111 1.297 0.987", "O 1.500 -1.109 0.130", "O 1.141 -2.789 2.017", "O 0.602 1.544 -2.951", "H 0.313 1.849 -1.516", "H -2.446 1.322 -1.154", "H -1.720 -1.450 1.782", "H -2.386 0.602 3.129", "H 0.055 0.157 2.624", "H -0.759 -2.780 -2.156", "H -1.128 -0.657 -3.176", "H -2.697 -1.495 -1.586", "H 1.375 -3.691 1.744", "H 3.000 1.631 0.781", "H 0.031 0.779 -3.168", "H 1.973 1.454 1.937", "H 1.768 -0.216 0.513", "H 0.604 -0.993 -0.363", "H 0.196 -2.829 2.243", "H 1.350 -1.783 0.898", "H 0.309 2.259 -3.540", "H 0.887 1.824 0.049"], "intermediate 2": ["O -1.881 0.098 -0.029", "Ge -2.230 -1.465 0.924", "Ge -1.900 -1.044 3.308", "Ge 0.501 1.675 1.283", "F -0.830 -2.480 0.340", "O 2.250 2.169 -2.009", "O 1.529 -1.398 -0.087", "O -1.363 -0.174 -2.479", "O 1.382 -0.318 -2.324", "H -1.111 0.713 0.404", "H -3.413 -2.084 0.178", "H -2.490 -2.250 4.048", "H -0.386 -0.922 3.504", "H -2.644 0.256 3.627", "H 1.723 0.650 1.487", "H 1.368 2.777 0.525", "H 0.600 2.316 2.725", "H 1.886 -0.768 -3.022", "H 1.995 2.424 -1.100", "H 3.215 2.266 -2.033", "H -0.377 -0.209 -2.533", "H 1.600 -0.642 0.557", "H 0.653 -1.837 0.085", "H -1.693 0.003 -1.058", "H -1.630 0.593 -3.011", "H 1.490 -0.961 -1.062", "H 1.755 0.612 -2.247"], "saddle 3": ["O -1.856 0.115 -0.009", "Ge -2.229 -1.450 0.919", "Ge -1.912 -1.052 3.308", "Ge 0.511 1.665 1.282", "F -0.832 -2.476 0.343", "O 2.238 2.157 -2.021", "O 1.530 -1.411 -0.091", "O -1.365 -0.159 -2.486", "O 1.386 -0.335 -2.324", "H -1.050 0.734 0.437", "H -3.412 -2.063 0.167", "H -2.480 -2.275 4.038", "H -0.401 -0.902 3.511", "H -2.680 0.231 3.644", "H 1.750 0.668 1.489", "H 1.335 2.788 0.513", "H 0.569 2.313 2.721", "H 1.895 -0.785 -3.018", "H 1.975 2.421 -1.117", "H 3.203 2.258 -2.038", "H -0.381 -0.208 -2.543", "H 1.613 -0.659 0.553", "H 0.649 -1.841 0.087", "H -1.684 0.026 -1.032", "H -1.621 0.613 -3.016", "H 1.490 -0.972 -1.068", "H 1.756 0.597 -2.249"], "the products' complex": ["O -0.635 1.880 -0.223", "Ge -2.067 0.952 -0.833", "Ge -3.143 -0.387 0.903", "Ge 0.449 -2.510 0.179", "F -1.308 -0.211 -2.014", "O 1.708 1.648 -1.272", "O 2.799 1.025 0.960", "O 1.309 -0.368 -2.808", "O 0.327 1.084 2.209", "H -0.362 1.598 0.689", "H -2.791 1.912 -1.786", "H -4.144 0.522 1.631", "H -3.859 -1.552 0.207", "H -2.055 -0.890 1.859", "H 0.519 -0.995 0.395", "H 1.509 -2.928 -0.857", "H -0.948 -2.898 -0.333", "H 0.726 -3.235 1.509", "H 1.985 0.977 1.517", "H 1.646 0.832 -1.892", "H 0.752 1.801 -0.940", "H 2.224 1.368 -0.426", "H 3.178 0.132 0.979", "H 0.356 -0.462 -2.597", "H 1.722 -1.183 -2.478", "H -0.071 0.230 2.448", "H 0.176 1.661 2.974"], "saddle 4": ["O 1.761 -0.039 0.357", "Ge 1.385 1.218 -1.040", "Ge -0.964 1.903 -0.980", "Ge 0.107 -1.206 -3.200", "F 2.298 2.536 -0.207", "O -1.486 0.461 2.583", "O 1.209 0.971 2.683", "O 0.275 -2.107 -0.047", "O -1.908 -1.523 1.155", "H 1.242 -0.912 0.275", "H 2.335 0.809 -2.165", "H -1.267 2.574 -2.324", "H -1.067 2.896 0.187", "H -1.817 0.655 -0.751", "H -1.138 -1.891 -3.920", "H -0.069 0.222 -3.879", "H 1.220 -1.737 -4.207", "H 1.582 0.337 1.286", "H 0.201 -1.896 -1.041", "H -1.806 0.312 3.487", "H -1.717 -0.669 1.773", "H 1.680 0.573 3.434", "H 1.430 1.917 2.709", "H -0.520 0.659 2.666", "H 0.623 -3.012 0.027", "H -2.549 -1.258 0.469", "H -1.042 -1.792 0.670"]}, "notes_on_the_results": {"doubts": ["For saddle 4: the surface is so flat that the vibrations don't confirm it as a saddle."]}, "run_times": ["search by a learned potential (OrbMol-v2) plus a model of solvation (27 atoms): 765 s on 32 vCPUs (Intel Xeon).", "convergence of saddles, with the descents to their ends, by B3LYP-D4 in C-PCM water, in PySCF, 5 runs (27 atoms): 789 to 1,536 s each on 8 vCPUs (AMD EPYC, Intel Xeon).", "relaxation of the lowest candidates by B3LYP-D4 in C-PCM water, in PySCF, 6 runs (27 atoms): 167 to 827 s each on 8 vCPUs (AMD EPYC, Intel Xeon).", "vibrations by B3LYP-D4 in C-PCM water, in PySCF, 9 runs (12 to 27 atoms): 214 to 1,523 s each on 16 vCPUs (AMD EPYC, Intel Xeon).", "def2-TZVPD single points in PySCF, in four functionals in SMD water, and in ωB97M-V also in C-PCM and a vacuum, 16 runs (2 to 27 atoms): 11 to 1,912 s each on 4 vCPUs (AMD EPYC, Intel Xeon).", "search by a learned potential (OrbMol-v2) plus a model of solvation, 2 runs (12 to 15 atoms): 18 to 392 s each on 16 vCPUs (AMD EPYC).", "relaxation of the lowest candidates by B3LYP-D4 in C-PCM water, in PySCF, 5 runs (2 to 15 atoms): 12 to 165 s each on 4 vCPUs (AMD EPYC, Intel Xeon).", "vibrations by B3LYP-D4 in C-PCM water, in PySCF, 4 runs (2 to 15 atoms): 7 to 311 s each on 4 vCPUs (AMD EPYC).", "search by a learned potential (OrbMol-v2) plus a model of solvation, 3 runs (2 to 9 atoms): 11 to 45 s each on 4 vCPUs (AMD EPYC)."]}